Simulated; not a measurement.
{"material": "amorphous Ge₂₈Se₄₉S₂₃", "nominal_atomic_percent": {"Ge": 28.0, "S": 23.0, "Se": 49.0}, "how_its_cells_were_made": "A learned potential (a NEP) cooled 6 melts of about 100 atoms (starting temperature 1200 K) at 0.7 K/ps, under 0.3 GPa, and another, PET-MAD, annealed them. VASP, in r²SCAN+rVV10 without spin, then relaxed each glass's atoms and volume at 0 K. The melts were cooled under a load, which was chosen to bring six trial glasses near their measured densities. So fast a quench leaves more disorder than a real glass has, and the composition may really crystallise or unmix.", "cell": "Number 6 of 6. One cell's values scatter about the glass's.", "atoms_in_the_cell": {"Ge": 28, "S": 23, "Se": 49}, "structure": {"method": "A learned potential's quench, last relaxed in r²SCAN+rVV10 by our DFT code.", "cubic_cell_side_angstrom": 14.592, "positions_angstrom": {"Ge": [[10.74, 13.96, 12.21], [5.79, 3.48, 11.08], [9.16, 4.92, 8.04], [9.36, 12.06, 9.17], [2.19, 9.7, 13.97], [8.63, 11.47, 12.49], [5.7, 4.73, 14.27], [1.75, 3.09, 3.65], [5.34, 9.99, 0.93], [13.56, 6.35, 14.3], [4.02, 9.97, 7.27], [1.82, 5.44, 6.27], [13.13, 11.65, 3.33], [6.86, 11.59, 6.5], [6.87, 2.32, 8.07], [1.57, 7.75, 8.11], [3.93, 2.42, 6.23], [13.4, 9.69, 1.0], [14.29, 0.82, 11.76], [2.79, 3.39, 0.86], [11.24, 7.52, 7.3], [2.51, 6.43, 14.31], [9.18, 4.49, 11.55], [4.21, 0.82, 9.77], [2.01, 12.9, 11.91], [13.01, 4.25, 12.18], [6.86, 11.57, 2.94], [0.18, 13.54, 5.76]], "S": [[8.66, 12.75, 7.13], [5.68, 4.02, 8.9], [7.76, 5.86, 6.54], [2.12, 4.4, 13.55], [5.72, 12.19, 1.13], [13.72, 6.37, 12.06], [0.07, 10.32, 13.83], [0.72, 6.93, 1.0], [1.91, 7.66, 5.89], [1.28, 5.55, 8.44], [11.3, 5.3, 7.56], [2.83, 1.39, 4.59], [10.84, 11.74, 12.54], [2.62, 7.91, 12.67], [13.22, 8.34, 6.74], [5.21, 8.65, 5.9], [5.45, 5.4, 12.14], [3.08, 4.6, 2.72], [8.52, 5.91, 9.94], [5.29, 11.61, 8.07], [9.08, 2.68, 8.07], [9.23, 0.05, 13.72], [4.14, 2.07, 11.6]], "Se": [[10.27, 8.08, 5.18], [8.39, 9.67, 13.99], [10.35, 8.52, 9.27], [9.14, 12.2, 3.03], [3.08, 9.5, 1.56], [9.1, 6.07, 4.81], [11.18, 2.2, 4.62], [10.11, 14.24, 9.92], [14.35, 9.58, 3.16], [11.94, 7.89, 0.47], [6.19, 9.09, 13.45], [4.04, 4.76, 5.93], [2.33, 10.79, 5.82], [6.45, 0.32, 9.24], [14.56, 12.08, 11.01], [7.84, 2.56, 11.76], [12.0, 11.58, 1.25], [1.07, 1.96, 1.66], [14.26, 1.13, 6.55], [11.29, 10.66, 8.99], [4.62, 6.49, 0.86], [12.79, 4.11, 14.52], [12.54, 0.43, 13.3], [5.75, 12.67, 4.71], [6.2, 1.92, 5.84], [10.7, 0.8, 2.8], [8.6, 14.5, 3.4], [3.49, 11.33, 12.86], [7.98, 4.63, 0.39], [7.32, 9.28, 6.23], [1.57, 0.25, 13.15], [2.71, 1.64, 8.1], [14.23, 9.0, 8.59], [11.21, 3.45, 10.89], [11.6, 11.84, 5.12], [7.68, 10.93, 10.38], [14.29, 14.08, 9.8], [7.53, 13.56, 12.85], [11.92, 1.04, 6.51], [0.19, 4.26, 5.04], [3.31, 8.85, 9.26], [3.58, 13.19, 10.17], [0.06, 13.47, 3.4], [2.29, 13.01, 6.71], [0.08, 3.01, 11.0], [4.97, 2.56, 0.33], [6.68, 9.23, 2.73], [9.06, 5.97, 13.43], [13.37, 11.9, 6.69]]}}, "density": {"method": "The volume that VASP's r²SCAN+rVV10 gave after the learned potential's quench.", "known_error": "It was about 4% under the measured density in 32 chalcogenide glasses and films.", "g_per_cm3": 3.55}, "thermal_conductivity": {"method": "Calculated by the harmonic theory of Allen and Feldman, in r²SCAN+rVV10 without spin, by our plane-wave PAW DFT code. That relaxed the cell's atoms again at its volume, to 0.003 eV/Å, and found its force constants by perturbation theory, at 300 eV and Γ. They were interpolated to 4×4×4 wavevectors, with the long-ranged forces of the Born charges. A mode's diffusivity sums its couplings to the others by the heat flux, and we gave that sum's delta function a Gaussian's standard deviation of 0.49 meV, which is four spacings of the lower half of the modes. The modes have Bose–Einstein statistics, and the structure is frozen at every temperature. Anharmonicity, the long free paths of sound waves, any electrons' heat and a film's interfaces are left out.", "known_error": "It usually reads low, and it failed its check on changes. For about 35 chalcogenide glasses and films at room temperature, it gave a median of about 0.75 of the measured value, and 0.6 to 1.15 for eight in ten. Most bulk selenides read about 0.7, as did Ge₂Sb₂Te₅, the best-measured film, while one laboratory's films and two Te-rich glasses mostly read high. It followed the changes among bulk Ge–Ga–Se glasses, but among like tellurides it did worse than assuming none. Other temperatures are unchecked, and many such glasses soften or crystallise below 600 K.", "at_300_k_w_per_m_k": 0.139, "along_x_y_and_z_at_300_k_w_per_m_k": [0.168, 0.12, 0.129], "by_temperature_w_per_m_k": {"100 K": 0.122, "150 K": 0.131, "200 K": 0.135, "250 K": 0.138, "300 K": 0.139, "400 K": 0.141, "500 K": 0.141, "600 K": 0.142}}, "dielectric_response": {"method": "Perturbation theory in r²SCAN+rVV10 by our DFT code, on one shifted k-point, with the ions' part from the harmonic modes at Γ. One soft mode can dominate that part in a cell.", "known_error": "These weren't checked against measurements, and defect levels in a quenched cell's gap can inflate them. In 99 chalcogenide cells the electronic constant was a median 6% above that of a method in VASP, and the static one 9%.", "electronic_dielectric_constant": 5.1, "static_dielectric_constant": 6.53, "mean_born_charges_e": {"Ge": 2.4, "S": -1.25, "Se": -0.79}}, "run_times": ["r²SCAN+rVV10 relaxation, perturbation theory with a field and Allen–Feldman sums in our DFT code (100 atoms): 830 s on 16 vCPUs (AMD EPYC)."]}